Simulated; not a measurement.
{"formula": "Pd5AlSb", "space_group": "P4/mmm", "property": "orbital make-up of the electronic states", "method": {"name": "r²SCAN, with Löwdin's projections of the states", "program": "our DFT code", "known_error": "In our tests on 61 crystals, our DFT code and VASP agreed within 0.05 eV on a centre and 1 point on a share nine times in ten, but another choice of orbitals often changes a share by 10 to 60% of itself, and typically moves a centre by 0.1 eV, or by 0.3 for an early metal's d and 0.7 for a metal's p."}, "notes": ["Our DFT code projects the states on free atoms' orbitals, made orthogonal by Löwdin's method, and our own script averages over energy, so counts and shares are approximate.", "A shell's centre is the mean energy of the middle 80% of its filled states, over all its element's atoms, and its marks are the means around their 10% and 90% points. Its count includes its share of the bonds, so a formally empty shell has one too.", "Energies are from the Fermi level, and states are counted down to −12 eV, or −17 for Al 3p, Sb 5s and Sb 5p. A shell may have gaps between its marks, so its centre is a mean and needn't be a level. Weight in a distant band can pull a mark far out, and the centre too.", "Densities of states are of both spins, and are converged to about 5%, except beside narrow peaks and in dips. Those at the Fermi level are averaged over about 0.1 eV, so beside a steep edge they take in its tail.", "The rest of the states lies in shells that aren't named, such as most elements' outer s, or in no orbital, as between the atoms. Most metals' empty p shells aren't projected on, so their neighbours' counts and shares take in part of that weight.", "These states are calculated without spin–orbit coupling, which would split Sb 5p."], "caution": "The crystal's structure or ground state is in some doubt; see the notes after the results.", "values": {"filled_shells": {"Pd 4d": {"electrons_per_atom": 9.4, "centre_eV": -2.98, "lower_mark_eV": -5.0, "upper_mark_eV": -1.3}, "Al 3p": {"electrons_per_atom": 2.1, "centre_eV": -3.19, "lower_mark_eV": -5.6, "upper_mark_eV": -0.6}, "Sb 5s": {"electrons_per_atom": 1.6, "centre_eV": -9.94, "lower_mark_eV": -11.4, "upper_mark_eV": -1.8}, "Sb 5p": {"electrons_per_atom": 3.1, "centre_eV": -4.68, "lower_mark_eV": -6.3, "upper_mark_eV": -1.0}}, "states_at_the_fermi_level_per_eV_per_atom": 0.26, "mean_states_per_eV_per_atom_in_ranges_from_the_fermi_level": {"−1.5 to 0 eV": 0.72, "−0.3 to 0 eV": 0.24, "0 to 0.3 eV": 0.28, "0 to 1.5 eV": 0.33}, "shares_at_the_fermi_level_percent": {"Pd 4d": 47, "Sb 5p": 23, "Al 3p": 14, "Sb 5s": 2, "the rest": 14}, "states_at_the_fermi_level_per_eV_per_atom_of_its_element": {"Pd 4d": 0.17, "Al 3p": 0.26, "Sb 5s": 0.045, "Sb 5p": 0.43}}, "structure": {"cell": {"a": 4.037, "c": 6.927}, "sites": [["Pd", "1a", 0, 0, 0], ["Pd", "4i", 0, 0.5, 0.2869], ["Al", "1b", 0, 0, 0.5], ["Sb", "1c", 0.5, 0.5, 0]], "relaxed_in": "r²SCAN", "starting_structure": "a calculated one from the Alexandria database"}, "ground_state": {"method": "r²SCAN", "program": "our DFT code", "energy_above_hull_meV_per_atom": 78, "magnetic_order": "none"}, "notes_on_the_results": {"notes": ["Within 1.5 eV of the Fermi level the density of states, per eV and atom and averaged over about 0.1 eV, is highest (1.40) at −1.10 eV. Within 1.5 eV of the Fermi level it is lowest (0.23) at −0.25 eV.", "The remaining notes are on the crystal's structure and ground state.", "Another structure of this formula, one from OQMD in space group P4/mmm too but with its atoms arranged differently, lies 58 meV per atom below the crystal."]}, "run_times": {"this_property": ["Our DFT code, r²SCAN single point with density of states (7 atoms, 405 k-points, 2,560-point k-mesh for the density of states): 25 s on 4 vCPUs (AMD EPYC)."]}}